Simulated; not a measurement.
{"formula": "Ag2SO4", "space_group": "Fddd", "property": "point defect", "of": {"defect": "interstitial Ag"}, "method": {"name": "r²SCAN supercell at one k-point, searched from several starting structures in PBEsol, corrected for its size, and set against HSE06's band edges", "program": "VASP 6.6.1, with our DFT code for the band edges and the permittivity, and pydefect 0.10.1 for the correction", "known_error": "This sort of defect wasn't checked systematically, but donors' levels deeper than 0.1 eV were 0.4 eV from measured ones on average, and anion vacancies' 0.6 eV; formation energies were 0.5 eV off for Schottky and Frenkel pairs, nearly all in halides, and a like calculation of neutral oxygen vacancies was 0.8 eV off."}, "notes": ["Charges from +3 to −1 were calculated, in a supercell of 56 atoms whose images lie 10.0 Å apart. There, at one mean-value k-point, away from Γ, VASP relaxed ten defect structures with PBEsol, and then, with r²SCAN, the best at each charge that the defect held. A relaxation stops, often at its first step in the second functional, once it is predicted to gain under 4 meV more in the first or 8 meV in the second, and that gain is counted. One that runs out of steps may have up to 50 meV left. The size correction (after Kumagai and Oba) uses a static permittivity of 6.1 to 15.6 by axis.", "Only its likeliest places were calculated, so a lower one may have been missed. Only the nearest neighbours are listed, so longer bonds may be left out.", "The remaining notes are on the crystal's structure and ground state.", "r²SCAN puts Cu's and Ag's filled d levels too high, so such a compound's gap is typically 0.8 to 1.5 eV too narrow, and can close."], "caution": "Some of these results are doubtful; see the notes after them.", "values": {"stable_charges": null, "transition_levels": null, "formation_energy_with_fermi_level_at_valence_band_top_eV": null, "formation_energy_with_fermi_level_in_mid_gap_eV": null}, "structure": {"origin_choice": 2, "cell": {"a": 5.573, "b": 10.963, "c": 12.541}, "sites": [["Ag", "16f", 0.125, 0.4263, 0.125], ["S", "8a", 0.125, 0.125, 0.125], ["O", "32h", 0.0267, 0.2955, 0.4436]], "relaxed_in": "r²SCAN", "starting_structure": "a measured one from the Crystallography Open Database"}, "ground_state": {"method": "r²SCAN", "program": "our DFT code", "energy_above_hull_meV_per_atom": 0, "magnetic_order": "none"}, "notes_on_the_results": {"notes": ["The band edges are HSE06's, by our DFT code, 3.0 eV apart. Aligned by the mean electrostatic potential, HSE06's valence-band top lies 0.88 eV below r²SCAN's, and its conduction-band bottom 0.49 eV above r²SCAN's, whose gap is 1.64 eV with the supercell's settings. Unless it is said below, a deep level stays put while those edges move, so its depth changes by that edge's shift.", "The defect's levels aren't settled, since at a charge of −1 the whole cell rearranged. Started from the same rearrangement, the perfect supercell gains nothing that matters in PBEsol, so the rearrangement is the defect's own, and reaches too far for this cell.", "The study goes on without counting those runs of the defect, so none of the numbers below is settled. As the Fermi level rises through the gap, the defect's charge goes from +1 to −1. (+1/−1) lies 2.64 eV above the valence-band top and 0.36 eV below the conduction-band bottom. It takes more than one electron at once (negative U), and there the charge 0 lies 0.30 eV higher by a hydrogen-like estimate. A missing state could only deepen the donor level.", "At a charge of +1, it has 4 O at 2.25 to 2.42 Å and 2 Ag at 2.73 Å. At a charge of −1, it has 6 O at 2.58 to 2.88 Å and 4 Ag at 2.64 Å.", "Formation energy, not settled: 1.56 eV with the Fermi level in mid-gap (0.05 eV at the valence-band top and 2.33 eV at the conduction-band bottom), under the conditions of growth that favour the defect most, with a chemical potential, counted from the element at 0 K, of −0.30 eV for Ag, in equilibrium with solid Ag₃SO₄ from our own calculations. Under the conditions that favour it least, it costs 0.10 eV more.", "At a charge of −1 at least one starting structure didn't settle, or rearranged the whole cell, and is left out. Where Ag has a partly filled d or f shell, its levels are less sure, since r²SCAN misplaces such a shell.", "These further numbers aren't settled. Another state at a charge of −1 isn't counted, since the whole cell rearranged. If it is counted, then by r²SCAN's own states, at +1, 0 and −1, (+1/−1) lies 0.74 eV below the conduction-band bottom.", "The remaining notes are on the crystal's structure and ground state.", "Its cell's b ends 7% longer than in the measured structure from which it began, which is beyond the usual error."]}, "run_times": {"this_property": ["Our DFT code, r²SCAN single point (14 atoms, 4×4×4 k-mesh): 10 s on 4 vCPUs (AMD EPYC).", "Our DFT code, HSE06 single point with band energies (14 atoms, 4×4×4 k-mesh, bands at 1 k-point): 40 s on 16 vCPUs (AMD EPYC).", "Our DFT code, r²SCAN single point with band energies (14 atoms, 162 k-points, bands at 4 k-points): 15 s on 4 vCPUs (AMD EPYC).", "Our DFT code, r²SCAN DFPT Γ-point phonons, permittivity and Born charges with their ground state (14 atoms, 96 k-points, further k-points of its own for the field's response): 38 s on 16 vCPUs (AMD EPYC).", "pydefect, finite-size charge corrections, 11 runs: 2 to 3 s each on 4 vCPUs (Intel Xeon), summing to 23 s.", "Its runs, timed or not, include those on the perfect crystal, and any on an element, but not those behind its hull of competing phases."]}}